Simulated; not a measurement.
{"reaction": "GaCl2(OCH2CF3) → GaCl2 + OCH2CF3", "what": "Loss of OCH2CF3 from dichloro(2,2,2-trifluoroethoxo)gallium as a radical, in the gas", "ligands": {"OCH2CF3": "2,2,2-trifluoroethoxo"}, "about": "Each species is calculated as one uncharged molecule in vacuum, in its lowest form found, whatever its form in a real solid, liquid or vapour. Molecules are chosen to fill series, and some have never been made.", "series": ["Loss of OCH2CF3 from MCl2(OCH2CF3) as a radical, in the gas", "Loss of X from GaCl2X as a radical, in the gas"], "method": {"program": "The DFT code, in Gaussian basis sets, with all electrons and scalar relativity (X2C).", "structures": "Shapes, conformers and spins were searched with the learned potential OrbMol-v2. The lowest few of each spin were then relaxed in PBE0-D3(BJ), which also gave the harmonic vibrations. That used x2c-TZVPPall on C and H, and the energies' basis on other atoms.", "energies": "Single points on those structures, each with a search for lower electronic states, in x2c-TZVPPall (quadruple zeta from K on) with added diffuse functions, and with no counterpoise correction. Open shells are unrestricted, and so is a singlet where that lowers it. Each species has the spin that is lowest in ωB97M-V, which is the main method. ωB97M(2) is a double hybrid.", "CCSD(T)": "On restricted Hartree–Fock orbitals, in x2c-TZVPPall, plus MP2's change on going to x2c-QZVPPall with added diffuse functions. Hf to Hg instead have cc-pwCVTZ-PP and cc-pwCVQZ-PP, with core potentials. The valence is correlated, with any shells just under it, and the rest is frozen. It isn't extrapolated to a complete basis.", "thermal_terms": "An ideal gas at 1 bar, of rigid rotors with PBE0-D3(BJ)'s unscaled harmonic vibrations. The entropy of modes under about 100 cm⁻¹ is damped by Grimme's formula. Only one conformer counts, so entropies and free energies of floppy molecules are rough. All the methods share these terms, and the spin–orbit shift.", "charges_and_bond_orders": "Intrinsic charges and spin populations come from the DFT code's own form of intrinsic atomic orbitals, and bond orders are Wiberg–Mayer indices in similar orbitals.", "spin_orbit_coupling": "Only degenerate radicals' first-order lowering is counted, from their PBE0 orbitals, or for a free atom from the DFT code's built-in PBE atom."}, "check_against_measurements": "This reaction counts as unchecked, as the check had too few cases like it. On 36 measured main-group bond enthalpies (nearly all to H, halogens or alkyls, and none of them to Ga or In), ωB97M-V is off by a mean of 10 kJ/mol (3.1%), and passes the marks that were set beforehand.", "check_of_the_search": "Of 139 random reactions that were searched again, with 2.5 times the effort and other random starts, 0 of 263 species and 2 of 32 saddles came out over 4 kJ/mol lower. The largest fall in a barrier was 41 kJ/mol (13%). The reaction enthalpies moved by a mean of 0.1 kJ/mol (0.04%). That leaves out 1 whose repeat hadn't ended.", "products_less_reactants": {"enthalpy_at_298_K_kJ_per_mol": {"ωB97M-V": 362.4, "PBE0-D3(BJ)": 345.0, "r²SCAN-D4": 343.9, "ωB97M(2)": 375.9, "CCSD(T)": 382.5}, "agreement": "The 5 values agree on its sign. They span 39 kJ/mol, or 11% of ωB97M-V's.", "its_parts_kJ_per_mol": {"ωB97M-V electronic energy": 375.5, "spin–orbit shift": 0.0, "PBE0-D3(BJ) zero-point energy": -13.8, "heating to 298 K": 0.7}, "PBE0-D3(BJ)_entropy_at_298_K_J_per_mol_K": 186, "ωB97M-V_Gibbs_energy_at_1_bar_kJ_per_mol": {"298 K": 307, "500 K": 267, "700 K": 226}, "D3(BJ)_dispersion's_part_of_PBE0's_value_kJ_per_mol": 9.2}, "the_broken_bond_in_PBE0-D3(BJ)": {"ligand": "OCH2CF3", "distances_Å": {"Ga–O": 1.77}, "bond_order": 0.8, "relaxed_force_constant_N_per_m": 347, "ligand's_intrinsic_charge_e": -0.42, "ligand's_Bader_charge_e": -0.63, "electronic_energy_to_part_the_unrelaxed_fragments_kJ_per_mol": 368, "their_relaxation_afterwards_kJ_per_mol": {"the rest": -4, "the ligand": -7}}, "ceilings_on_the_rate": {"method": "A rough ceiling, as no path was searched: the equilibrium constant, times the rate at which the two products would rejoin if every collision of hard spheres 5 Å across did so, and at most kT/h. A barrier to rejoining, a change of spin or the need to line up makes the real rate lower, perhaps by powers of ten. It's the forward rate alone, in the high-pressure limit, so a small molecule at a reactor's pressure can be far slower, and a surface far faster. The rates aren't checked against measurements, and an error of 10 kJ/mol changes one 8-fold at 300 °C. The methods share their entropies, whose error can be tenfold too, and isn't in the spread.", "200 °C": {"log10_of_the_rate_per_s": {"ωB97M-V": -20.3, "PBE0-D3(BJ)": -18.4, "r²SCAN-D4": -18.3, "ωB97M(2)": -21.8, "CCSD(T)": -22.6}, "spread_across_methods_in_powers_of_ten": 4.3, "in_ωB97M-V": {"set_by": "the products' parting", "ΔH_kJ_per_mol": 361, "log10_of_the_prefactor_of_exp(−ΔH/RT)_per_s": 19.5}}, "300 °C": {"log10_of_the_rate_per_s": {"ωB97M-V": -13.3, "PBE0-D3(BJ)": -11.7, "r²SCAN-D4": -11.6, "ωB97M(2)": -14.5, "CCSD(T)": -15.1}, "spread_across_methods_in_powers_of_ten": 3.5, "in_ωB97M-V": {"set_by": "the products' parting", "ΔH_kJ_per_mol": 360, "log10_of_the_prefactor_of_exp(−ΔH/RT)_per_s": 19.5}}, "400 °C": {"log10_of_the_rate_per_s": {"ωB97M-V": -8.4, "PBE0-D3(BJ)": -7.0, "r²SCAN-D4": -6.9, "ωB97M(2)": -9.4, "CCSD(T)": -9.9}, "spread_across_methods_in_powers_of_ten": 3.0, "in_ωB97M-V": {"set_by": "the products' parting", "ΔH_kJ_per_mol": 359, "log10_of_the_prefactor_of_exp(−ΔH/RT)_per_s": 19.5}}}, "species": [{"species": "GaCl2(OCH2CF3)", "name": "dichloro(2,2,2-trifluoroethoxo)gallium", "formula": "C2H2Cl2F3GaO", "spin": "singlet", "starts_relaxed": {"by the learned potential": 32, "by DFT, until clearly higher": 3}, "in_PBE0-D3(BJ)": {"bonds_to_the_centre": [{"ligand": "Cl", "count": 1, "distances_Å": {"Ga–Cl": 2.095}, "bond_order": 1.03, "relaxed_force_constant_N_per_m": 277, "ligand's_intrinsic_charge_e": -0.27}, {"ligand": "Cl", "count": 1, "distances_Å": {"Ga–Cl": 2.109}, "bond_order": 0.98, "relaxed_force_constant_N_per_m": 259, "ligand's_intrinsic_charge_e": -0.3}, {"ligand": "OCH2CF3", "count": 1, "distances_Å": {"Ga–O": 1.77}, "bond_order": 0.8, "relaxed_force_constant_N_per_m": 347, "ligand's_intrinsic_charge_e": -0.42}], "angles_degrees": {"Cl–Ga–Cl": [122], "Cl–Ga–O": [118, 119]}, "centre's_charge_e": {"intrinsic": 0.98, "Bader": 1.72}, "dipole_moment_D": 1.61, "highest_filled_level_eV": -9.19, "orbital_gap_eV": 7.34, "zero_point_energy_kJ_per_mol": 132.2, "entropy_at_298_K_J_per_mol_K": 439, "strongest_harmonic_infrared_bands_[cm⁻¹,km/mol]": [[470, 95], [1158, 159], [1182, 198], [1213, 270], [1325, 123]], "atoms_Å": "Ga 0.000 0.000 0.000; Cl -0.256 2.078 -0.073; Cl 0.318 -1.038 1.808; F -2.267 -2.020 -2.628; C -1.645 -2.500 -1.553; F -2.202 -1.903 -0.477; F -1.905 -3.805 -1.471; C -0.151 -2.245 -1.581; O 0.114 -0.877 -1.533; H 0.286 -2.805 -0.747; H 0.239 -2.653 -2.517"}}, {"species": "GaCl2", "name": "gallium dichloride", "formula": "Cl2Ga", "spin": "doublet", "⟨S²⟩_in_ωB97M-V": 0.754, "starts_relaxed": {"by the learned potential": 8, "by DFT, until clearly higher": 3}, "in_PBE0-D3(BJ)": {"bonds_to_the_centre": [{"ligand": "Cl", "count": 2, "distances_Å": {"Ga–Cl": 2.154}, "bond_order": 1.04, "relaxed_force_constant_N_per_m": 208, "ligand's_intrinsic_charge_e": -0.29}], "angles_degrees": {"Cl–Ga–Cl": [119]}, "centre's_charge_e": {"intrinsic": 0.58, "Bader": 1.1}, "centre's_intrinsic_spin_population": 0.69, "dipole_moment_D": 1.74, "highest_filled_level_eV": -7.15, "orbital_gap_eV": 2.98, "zero_point_energy_kJ_per_mol": 5.3, "entropy_at_298_K_J_per_mol_K": 302, "strongest_harmonic_infrared_bands_[cm⁻¹,km/mol]": [[113, 4], [363, 22], [412, 102]], "atoms_Å": "Ga 0.000 0.000 0.000; Cl -2.016 -0.518 0.554; Cl 1.107 -1.304 -1.309"}}, {"species": "OCH2CF3", "name": "2,2,2-trifluoroethoxyl radical", "formula": "C2H2F3O", "smiles": "[O]CC(F)(F)F", "spin": "doublet", "⟨S²⟩_in_ωB97M-V": 0.754}], "run_times": ["search over shapes, conformers and spins, with the learned potential OrbMol-v2, 3 runs (3 to 11 atoms): 12 to 91 s each on 4 vCPUs (AMD EPYC, Intel Xeon).", "PBE0-D3(BJ) relaxations and vibrations, in the DFT code (11 atoms): 423 s on 8 vCPUs (AMD EPYC).", "single points in four functionals, with PBE0's charges and bond orders, in the DFT code (11 atoms): 130 s on 8 vCPUs (AMD EPYC).", "PBE0-D3(BJ) relaxations and vibrations, in the DFT code, 2 runs (3 to 8 atoms): 71 to 200 s each on 4 vCPUs (AMD EPYC).", "single points in four functionals, with PBE0's charges and bond orders, in the DFT code, 2 runs (3 to 8 atoms): 21 to 88 s each on 4 vCPUs (AMD EPYC).", "CCSD(T) in a triple-zeta basis, and MP2 in a quadruple-zeta one, in the DFT code (11 atoms): 239 s on 16 vCPUs (AMD EPYC).", "CCSD(T) in a triple-zeta basis, and MP2 in a quadruple-zeta one, in the DFT code (3 atoms): 15 s on 4 vCPUs (AMD EPYC).", "CCSD(T) in a triple-zeta basis, and MP2 in a quadruple-zeta one, in the DFT code (8 atoms): 290 s on 8 vCPUs (AMD EPYC).", "PBE0-D3(BJ) single points of the two unrelaxed fragments, in the DFT code (8 atoms): 13 s on 4 vCPUs (AMD EPYC)."]}